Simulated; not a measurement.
{"formula": "Ca2GeSiN4", "space_group": "I-4", "property": "point defect", "of": {"defect": "Ge vacancy"}, "method": {"name": "HSE06 supercell at one k-point, with the atoms held where r²SCAN left them after a search in PBEsol, and corrected for its size", "program": "VASP 6.6.1, with our DFT code for the band gap and the permittivities, and pydefect 0.10.1 for the correction", "known_error": "This sort of defect wasn't checked systematically, but donors' levels deeper than 0.1 eV were 0.3 eV from measured ones on average, and anion vacancies' 0.5 eV; it binds localised holes less deeply than our study in r²SCAN, by up to 2 eV in the widest gaps."}, "notes": ["Charges from +4 to −4 were calculated, in a supercell of 64 atoms whose images lie 10.3 Å apart. There, at one mean-value k-point, away from Γ, VASP relaxed 60 defect structures with PBEsol, and then, with r²SCAN, the best at each charge that the defect held. A relaxation stops, often at its first step in the second functional, once it is predicted to gain under 4 meV more in the first or 8 meV in the second, and that gain is counted. One that runs out of steps may have up to 50 meV left. The size correction (after Kumagai and Oba) uses a static permittivity of 11 to 21 by axis.", "The remaining notes are on the crystal's structure and ground state.", "The gap in r²SCAN is typically 20 to 30% too narrow, by our tests."], "caution": "Some of these results are doubtful; see the notes after them.", "structure": {"cell": {"a": 5.327, "c": 7.068}, "sites": [["Ca", "2a", 0, 0, 0], ["Ca", "2c", 0, 0.5, 0.25], ["Ge", "2b", 0, 0, 0.5], ["Si", "2d", 0, 0.5, 0.75], ["N", "8g", 0.1591, 0.2599, 0.6295]], "relaxed_in": "r²SCAN", "starting_structure": "a calculated one from the Open Quantum Materials Database"}, "values": {"host_band_gap_eV": 5.01, "stable_charges": [4, 2, -3, -4], "further_charges_may_be_stable": true, "transition_levels": [{"charges": "+4/+2", "above_valence_band_eV": 0.96, "below_conduction_band_eV": 4.05}, {"charges": "+2/-3", "above_valence_band_eV": 2.08, "below_conduction_band_eV": 2.93}, {"charges": "-3/-4", "above_valence_band_eV": 2.57, "below_conduction_band_eV": 2.44}]}, "ground_state": {"method": "r²SCAN", "program": "our DFT code", "energy_above_hull_meV_per_atom": 16, "magnetic_order": "none"}, "notes_on_the_results": {"notes": ["VASP then ran HSE06 on ten of the defect's structures and on the perfect cell, with the atoms held. Those are the states that were stable in r²SCAN or might become so, and the hybrid hasn't tested any other charge. The valence-band top is the perfect cell's highest level, moved by r²SCAN's step from its k-point to the true top, and the gap of 5.0 eV is HSE06's by our DFT code.", "As the Fermi level rises through the gap, the defect's charge goes from +4 to +2, then −3, then −4. (+4/+2) lies 0.96 eV above the valence-band top and 4.05 eV below the conduction-band bottom. It takes more than one electron at once (negative U), and there the charge +3 lies 0.44 eV higher. (+2/−3) lies 2.08 eV above the valence-band top and 2.93 eV below the conduction-band bottom. It takes more than one electron at once (negative U), and there the charge +1 lies 0.15 eV higher, 0 lies 0.62 eV higher, −1 lies 0.02 eV higher and −2 lies 0.30 eV higher. (−3/−4) lies 2.57 eV above the valence-band top and 2.44 eV below the conduction-band bottom.", "Counting from the valence-band top, the study from r²SCAN's energies, in the same gap, has (+4/+2) at 0.90 eV; (+2/−3) unsettled at 2.00 eV; (−3/−4) at 2.70 eV. That study's energy at a charge of −3 isn't plain r²SCAN's, whose self-interaction tends to spread a carrier. The trapped hole's energy is taken from its orbital, as calculated in the same structure without that carrier.", "At a charge of −4, one Ca atom nearby moves 3.1 Å, into the empty site, and then has 4 N at 2.17 to 2.27 Å. At a charge of −3, with one unpaired electron and 59% of the atoms' spin on one N, one Ca atom nearby moves 3.4 Å, into the empty site, and then has 4 N at 2.17 to 2.27 Å. At a charge of +2, one N atom nearby moves 2.1 Å, into the empty site, and then has 2 N at 1.32 to 1.35 Å. At a charge of +4, one N atom nearby moves 2.5 Å, into the empty site, and then has 2 N at 1.32 to 1.38 Å, while one other N atom moves 1.5 Å, and 4 atoms have between them formed 3 N–N bonds of 1.32 to 1.38 Å.", "At a charge of +4, HSE06 leaves a force of 1.3 eV/Å, net of any in the perfect cell, on an atom, so that state might gain up to some tenths of an eV by relaxing. With self-interaction taken out, the study in r²SCAN traps a hole 2.70 eV from the valence-band top, at a charge of −3. Methods can differ by half an eV or more on such a carrier, even on one structure.", "At a charge of +2 at least one starting structure didn't settle, or rearranged the whole cell, and is left out. At a charge of −2 or above, the vacancy's holes can bond the anions around it in many ways. So further starting structures brought those anions together, or moved one towards the empty site. The most promising new structures, if any, were also relaxed in r²SCAN, and count where it finds them clearly lower. A still lower one isn't ruled out.", "At a charge of −4 and −3 it has in effect become Ca on Ge's site beside a vacancy of Ca. No barrier to that change was calculated, so a plain vacancy may persist, with other levels. Only the nearest neighbours are listed, so longer bonds may be left out.", "The study in r²SCAN has these doubts, which the hybrid hasn't tested. With the Fermi level at the valence-band top, Si on Ge's site and a distant vacancy of Si together cost 0.7 eV less, so there this vacancy may turn into such a pair. With the Fermi level at the conduction-band bottom, Ca on Ge's site and a distant vacancy of Ca together cost 1.4 eV less, so there this vacancy may turn into such a pair.", "HSE06 often makes so wide a gap too narrow, by a few tenths of an eV or, in the widest, by over 2 eV, so levels may lie further from one edge or both than is given, and one just inside the true gap may be missed.", "The remaining notes are on the crystal's structure and ground state.", "The crystal lies 16 meV per atom above another structure of this formula, one from our own calculations in space group Pc."]}, "run_times": {"this_property": ["Our DFT code, r²SCAN single point (8 atoms, 108 k-points): 5 s on 4 vCPUs (AMD EPYC).", "Our DFT code, HSE06 single point with band energies (8 atoms, 4×4×4 k-mesh, bands at 2 k-points): 15 s on 16 vCPUs (AMD EPYC).", "Our DFT code, r²SCAN single point with band energies (8 atoms, 6×6×6 k-mesh, bands at 4 k-points): 7 s on 4 vCPUs (AMD EPYC).", "Our DFT code, r²SCAN DFPT Γ-point phonons, permittivity and Born charges with their ground state (8 atoms, 108 k-points, further k-points of its own for the field's response): 13 s on 16 vCPUs (AMD EPYC).", "pydefect, finite-size charge corrections, 82 runs: 2 to 4 s each on 4 vCPUs, summing to 3.3 min.", "Its runs, timed or not, include those on the perfect crystal, and the semilocal search for the defect's structures."]}}